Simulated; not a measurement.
{"material": "amorphous SiO₂/largely crystalline HfO₂ with an oxide layer of 75% Ga and 25% Sn", "family": "dipole layers between amorphous silica and largely crystalline hafnia", "design": {"dopant": "Ga", "codopant": "Sn", "share": 25}, "added_cations_1e14_per_cm2": {"Ga": 5.44, "Sn": 1.81}, "method": "Learned potentials made this structure. NEP89 quenched the two films, and PET-MAD relaxed them, and then, with every mass set to 25 u, melted the middle of the stack at 5000 K, held it at 3200 K for 4.5 ps, cooled it to 1400 K in 9 ps and then to 100 K, and relaxed it. r²SCAN at 500 eV (PAW, Γ point, dipole correction) then relaxed it for up to 12 steps, towards 0.12 eV/Å. Atoms tagged 0 stayed where the potentials put them, and those tagged 2 moved as one body. The undoped stacks' and crystalline oxides' values were calculated beforehand in the DFT code, with the same PAW files. A threshold shift is the vacuum step of a blank, which is the same stack with a layer of HfO₂, less this stack's.", "check_against_measurements": "This method missed its check: for six elements, differences between mean shifts were 0.32 V off, where 0.25 was allowed and predicting no change gives 0.44. That supports a large change's direction, and not its size. The other quantities are unchecked. No measured shift was compared for Ga. No measured shift was compared for Sn.", "limits": "There is no silicon channel, gate metal or fixed charge, and the layer was put at the interface by hand. The potentials have no explicit long-range electrostatics. PET-MAD's energies favour large dipoles more than r²SCAN's do, so it probably exaggerates differences between layers. The slab's free faces can set its gap. The melt's height is fixed by an assumed volume for each oxide, which the added thickness mostly repeats.", "note": "This is one small glass. Its step scatters from glass to glass by 0.6 to 1.2 V, depending on the layer, so only the mean of many is a prediction. A state's shares are as the DFT code divides it among the atoms, and another division would give other shares.", "zero_of_the_shifts": "The blank only adds HfO₂ to HfO₂, which should shift nothing, yet its vacuum step lies 0.26 ± 0.05 V from that of the stack with no layer, for an unknown cause. So the zero of these shifts is unsure by about that much, and those from the blank were mostly more negative than the measured ones.", "threshold_shift_of_all_cells_V": {"mean": 0.078, "standard_error": 0.067, "cells": 119, "mean_from_the_stack_with_no_layer": 0.344}, "r2SCAN": {"vacuum_step_hafnia_less_silica_eV": -2.098, "slab_gap_eV": 3.654, "highest_filled_state_shares": {"Si": 0.01, "O": 0.95, "Hf": 0.02, "Ga": 0.01, "Sn": 0.0}, "lowest_empty_state_shares": {"Si": 0.02, "O": 0.57, "Hf": 0.11, "Ga": 0.09, "Sn": 0.21}, "threshold_shift_V": 0.077, "largest_force_left_eV_per_angstrom": 0.105, "dopants": {"Ga": {"effective_coordination_number": 4.0, "oxygen_bond_angstrom": 1.868, "share_of_its_oxygens_on_Si": 0.17, "share_of_its_oxygens_on_Hf": 0.83}, "Sn": {"effective_coordination_number": 4.58, "oxygen_bond_angstrom": 1.999, "share_of_its_oxygens_on_Si": 0.5, "share_of_its_oxygens_on_Hf": 0.6}}, "Si_O_Si_bridges": 42, "oxygens_on_one_Si": 12, "O_O_bonds": 0}, "structure_from_the_learned_potentials": {"cell_angstrom": [10.5, 10.5, 29.0], "elements": "Si O O Si O O Si O O O O O O O O O O O Si Si O Si O O O O Si Si O O Si O O Si Si O Si O Si Si O O O O Si Si O O O O O O O Si Si O O O Si Si Si O O Si O O O Si O O O Si O Hf Hf O Hf O O O Hf O O Hf O O O O O O Hf Hf Hf O O O O Hf O Hf Hf O O Hf Hf O O Hf O Hf Hf O Hf O Hf O Hf O O O O O Hf O O Hf O O O Hf O O O O O O O O O O O Hf O Hf O O O O Ga Sn O Ga O Ga O O O Ga O O O Sn Ga Ga O", "tags": "110110010111001001101111011001000100010100000111100100100011011010001010111222122112212221121211222211121221122221121111221122121121211221221112111111111111111111111", "positions_angstrom": [[2.915, 9.278, 11.25], [3.647, 6.625, 9.953], [6.627, 9.704, 5.581], [9.604, 1.603, 12.184], [10.274, 4.625, 10.41], [6.718, 4.893, 7.775], [4.509, 2.993, 8.488], [5.895, 2.901, 9.315], [7.6, 8.615, 7.873], [9.878, 2.638, 13.419], [5.811, 6.32, 11.711], [6.852, 9.867, 10.481], [5.556, 5.339, 5.438], [1.045, 4.351, 6.098], [3.894, 9.874, 10.095], [8.348, 3.036, 8.438], [1.243, 9.675, 5.712], [7.392, 4.733, 10.342], [2.736, 3.844, 12.384], [0.204, 8.68, 6.488], [3.73, 8.025, 11.896], [6.984, 0.005, 12.021], [10.324, 0.194, 12.592], [2.943, 7.609, 14.251], [4.457, 6.346, 7.557], [7.588, 9.433, 13.105], [4.219, 6.547, 11.467], [7.862, 9.688, 6.658], [9.864, 2.401, 6.401], [1.968, 3.436, 11.01], [4.021, 10.445, 8.598], [7.293, 3.114, 5.99], [2.915, 6.08, 5.464], [0.62, 3.287, 10.088], [3.371, 5.82, 8.62], [4.822, 3.277, 6.908], [7.117, 3.914, 9.018], [9.232, 9.326, 10.012], [1.555, 5.878, 6.354], [7.269, 6.196, 11.01], [3.652, 4.265, 9.037], [3.831, 10.454, 5.477], [1.917, 5.953, 7.935], [3.85, 1.557, 8.687], [6.113, 4.17, 6.436], [4.216, 8.008, 15.136], [7.314, 7.354, 9.921], [1.74, 4.309, 13.624], [8.02, 1.288, 11.97], [1.891, 1.73, 6.33], [5.171, 9.845, 7.616], [1.115, 3.271, 16.21], [8.015, 0.734, 7.146], [0.844, 2.901, 6.835], [10.136, 6.08, 11.086], [9.223, 9.119, 5.98], [2.683, 10.059, 7.762], [0.941, 3.118, 8.448], [0.152, 8.621, 9.656], [7.733, 8.855, 9.538], [2.395, 0.167, 6.275], [3.492, 5.307, 12.231], [8.676, 6.28, 11.834], [8.362, 2.306, 6.967], [1.447, 9.028, 10.561], [4.749, 7.971, 5.558], [0.517, 7.113, 6.097], [4.431, 6.442, 5.943], [10.348, 7.051, 9.819], [0.293, 8.938, 8.095], [10.262, 2.071, 10.747], [5.069, 9.499, 6.017], [7.56, 10.462, 19.003], [9.04, 0.17, 17.417], [10.081, 6.964, 16.294], [3.66, 9.091, 21.743], [4.778, 7.342, 22.032], [6.142, 0.34, 23.504], [0.368, 8.071, 14.602], [3.659, 5.596, 21.743], [4.775, 0.341, 22.029], [3.576, 5.742, 18.663], [5.1, 1.604, 15.179], [7.441, 9.085, 23.132], [3.66, 2.094, 21.741], [7.424, 7.041, 19.499], [8.91, 5.588, 21.744], [6.187, 2.086, 21.546], [8.585, 0.335, 23.554], [4.404, 9.666, 15.213], [8.88, 5.575, 19.4], [2.192, 9.09, 23.136], [2.444, 4.69, 17.388], [3.336, 3.843, 23.556], [1.464, 6.199, 16.504], [7.35, 4.166, 19.488], [8.585, 3.834, 23.553], [4.775, 3.844, 22.029], [8.59, 7.337, 23.56], [7.438, 2.085, 23.13], [0.251, 2.161, 19.278], [4.92, 7.423, 19.912], [4.885, 3.552, 19.777], [2.19, 2.092, 23.132], [5.284, 0.254, 16.794], [0.894, 3.842, 23.505], [8.912, 9.085, 21.743], [0.566, 8.888, 19.385], [10.141, 7.218, 19.938], [10.029, 7.337, 22.035], [10.025, 3.837, 22.03], [0.941, 9.08, 21.552], [7.44, 5.586, 23.132], [7.277, 10.289, 16.293], [6.529, 8.809, 19.507], [3.342, 7.344, 23.562], [1.436, 6.386, 13.956], [10.196, 5.484, 14.788], [5.012, 0.789, 19.802], [6.047, 2.148, 17.542], [6.188, 9.083, 21.548], [6.148, 7.337, 23.506], [6.878, 2.145, 19.369], [9.278, 5.683, 17.527], [6.144, 3.84, 23.504], [2.19, 5.592, 23.135], [10.072, 3.945, 19.916], [0.937, 2.085, 21.548], [5.258, 9.092, 17.996], [0.731, 10.005, 14.118], [6.188, 5.587, 21.547], [6.166, 5.791, 17.5], [0.938, 5.586, 21.55], [10.334, 0.257, 19.924], [2.32, 8.623, 18.76], [3.336, 0.343, 23.554], [8.909, 2.084, 21.74], [8.83, 2.009, 18.45], [0.898, 7.336, 23.511], [0.894, 0.342, 23.505], [0.516, 0.946, 17.563], [5.617, 5.488, 19.311], [8.171, 7.558, 15.56], [10.026, 0.336, 22.03], [4.019, 7.315, 16.554], [2.622, 10.206, 12.589], [6.665, 4.333, 15.12], [2.109, 0.784, 14.9], [8.006, 9.345, 14.831], [3.991, 0.842, 13.66], [5.604, 7.403, 14.526], [3.8, 2.086, 19.14], [3.645, 2.643, 12.885], [5.498, 3.243, 15.967], [0.778, 6.485, 12.144], [9.625, 10.326, 15.352], [3.488, 1.14, 17.491], [1.931, 1.604, 16.553], [9.893, 8.792, 17.68], [2.124, 2.986, 18.807], [3.895, 3.957, 16.421], [6.658, 6.205, 15.664], [3.778, 7.674, 18.311], [0.232, 3.693, 14.606], [5.497, 0.421, 12.466]]}, "structure_after_r2SCAN": {"cell_angstrom": [10.5, 10.5, 29.0], "elements": "Si O O Si O O Si O O O O O O O O O O O Si Si O Si O O O O Si Si O O Si O O Si Si O Si O Si Si O O O O Si Si O O O O O O O Si Si O O O Si Si Si O O Si O O O Si O O O Si O Hf Hf O Hf O O O Hf O O Hf O O O O O O Hf Hf Hf O O O O Hf O Hf Hf O O Hf Hf O O Hf O Hf Hf O Hf O Hf O Hf O O O O O Hf O O Hf O O O Hf O O O O O O O O O O O Hf O Hf O O O O Ga Sn O Ga O Ga O O O Ga O O O Sn Ga Ga O", "tags": "110110010111001001101111011001000100010100000111100100100011011010001010111222122112212221121211222211121221122221121111221122121121211221221112111111111111111111111", "positions_angstrom": [[2.857, 9.217, 11.148], [3.612, 6.599, 9.981], [6.627, 9.704, 5.581], [9.557, 1.464, 12.023], [10.103, 4.525, 10.378], [6.718, 4.893, 7.775], [4.509, 2.993, 8.488], [5.895, 2.901, 9.311], [7.6, 8.615, 7.873], [9.774, 2.49, 13.258], [5.742, 6.234, 11.722], [6.753, 9.942, 10.259], [5.556, 5.339, 5.438], [1.045, 4.351, 6.098], [3.873, 9.788, 10.042], [8.348, 3.036, 8.438], [1.243, 9.675, 5.712], [7.354, 4.744, 10.333], [2.623, 3.901, 12.358], [0.204, 8.68, 6.488], [3.69, 8.035, 11.905], [6.853, 0.034, 11.8], [10.239, 0.032, 12.416], [2.365, 8.107, 14.075], [4.457, 6.346, 7.557], [7.363, 9.36, 12.822], [4.167, 6.546, 11.5], [7.862, 9.688, 6.658], [9.864, 2.401, 6.401], [1.886, 3.536, 10.969], [4.021, 10.445, 8.598], [7.293, 3.114, 5.99], [2.915, 6.08, 5.464], [0.56, 3.262, 10.049], [3.371, 5.82, 8.62], [4.822, 3.277, 6.908], [7.117, 3.914, 9.018], [9.171, 9.226, 10.032], [1.555, 5.878, 6.354], [7.189, 6.199, 10.989], [3.652, 4.265, 9.037], [3.831, 10.454, 5.477], [1.917, 5.953, 7.935], [3.85, 1.557, 8.687], [6.113, 4.17, 6.436], [3.826, 8.132, 14.818], [7.145, 7.379, 9.928], [1.594, 4.276, 13.589], [7.968, 1.235, 11.783], [1.891, 1.73, 6.33], [5.171, 9.845, 7.616], [0.828, 3.173, 16.028], [8.015, 0.734, 7.146], [0.844, 2.901, 6.835], [10.024, 6.011, 10.991], [9.223, 9.119, 5.98], [2.683, 10.059, 7.762], [0.941, 3.118, 8.448], [0.078, 8.526, 9.619], [7.667, 8.836, 9.502], [2.395, 0.167, 6.275], [3.353, 5.398, 12.338], [8.607, 6.309, 11.781], [8.362, 2.306, 6.967], [1.396, 8.863, 10.519], [4.749, 7.971, 5.558], [0.517, 7.113, 6.097], [4.431, 6.442, 5.943], [10.243, 6.952, 9.699], [0.293, 8.938, 8.095], [10.298, 1.96, 10.644], [5.069, 9.499, 6.017], [7.255, 10.402, 18.612], [8.854, 0.081, 17.062], [9.68, 6.851, 15.957], [3.4, 8.989, 21.355], [4.518, 7.241, 21.644], [5.883, 0.238, 23.116], [-0.069, 7.914, 14.326], [3.399, 5.494, 21.356], [4.515, 0.24, 21.641], [3.311, 5.684, 18.302], [4.977, 1.573, 14.935], [7.181, 8.983, 22.745], [3.4, 1.992, 21.354], [7.164, 6.932, 19.12], [8.651, 5.487, 21.356], [5.927, 1.984, 21.158], [8.325, 0.234, 23.167], [4.274, 9.707, 14.941], [8.631, 5.467, 19.028], [1.933, 8.988, 22.749], [2.159, 4.608, 17.072], [3.076, 3.742, 23.168], [1.159, 6.108, 16.15], [7.087, 4.091, 19.103], [8.325, 3.732, 23.166], [4.515, 3.743, 21.642], [8.33, 7.236, 23.173], [7.178, 1.983, 22.742], [0.022, 2.064, 18.919], [4.668, 7.348, 19.536], [4.616, 3.487, 19.432], [1.93, 1.99, 22.744], [5.153, 0.231, 16.548], [0.634, 3.74, 23.118], [8.652, 8.983, 21.355], [0.306, 8.796, 19.012], [9.893, 7.11, 19.555], [9.769, 7.235, 21.647], [9.765, 3.735, 21.642], [0.681, 8.979, 21.165], [7.18, 5.484, 22.745], [7.113, 10.263, 15.938], [6.293, 8.706, 19.122], [3.082, 7.242, 23.175], [1.238, 6.355, 13.858], [9.902, 5.393, 14.464], [4.768, 0.694, 19.408], [5.836, 2.159, 17.232], [5.929, 8.982, 21.161], [5.888, 7.236, 23.118], [6.682, 2.063, 19.018], [8.962, 5.492, 17.154], [5.884, 3.738, 23.116], [1.93, 5.491, 22.748], [9.821, 3.845, 19.543], [0.677, 1.984, 21.16], [5.041, 8.962, 17.603], [0.721, 9.776, 13.864], [5.928, 5.486, 21.16], [5.823, 5.786, 17.104], [0.678, 5.484, 21.162], [10.036, 0.148, 19.547], [2.073, 8.559, 18.432], [3.076, 0.242, 23.166], [8.65, 1.983, 21.352], [8.62, 1.923, 18.084], [0.639, 7.235, 23.123], [0.634, 0.24, 23.117], [0.349, 0.792, 17.271], [5.359, 5.408, 18.927], [7.784, 7.498, 15.233], [9.766, 0.234, 21.643], [3.608, 7.323, 16.169], [2.525, 10.265, 12.363], [6.345, 4.356, 14.733], [1.94, 0.71, 14.637], [7.906, 9.317, 14.504], [3.872, 0.862, 13.426], [5.039, 7.292, 14.104], [3.578, 2.025, 18.784], [3.574, 2.718, 12.807], [5.253, 3.24, 15.645], [0.707, 6.385, 12.009], [9.511, 10.225, 15.07], [3.298, 1.094, 17.156], [1.72, 1.519, 16.257], [9.594, 8.659, 17.341], [1.896, 2.906, 18.496], [3.62, 3.913, 16.092], [6.217, 6.22, 15.246], [3.521, 7.604, 17.951], [0.002, 3.637, 14.406], [5.39, 0.526, 12.227]]}, "run_times": ["melt and quench of 2 cells with the learned potential PET-MAD, 64 runs (165 atoms): 4,170 to 7,216 s each on 4 vCPUs (AMD EPYC).", "r²SCAN relaxation, 128 runs (165 atoms): 129 to 1,462 s each on 16 vCPUs (AMD EPYC, Intel Xeon).", "HSE06 single point, 4 runs (165 atoms): 573 to 1,313 s each on 16 vCPUs (AMD EPYC, Intel Xeon)."]}